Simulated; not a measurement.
{"material": "Fd-3m LuRh₂(100) on Cmcm ZrSi₂(010)", "family": "joints between two conductors", "design": {"substrate": "ZrSi2", "film": "LuRh2", "fit": 1}, "method": "One abrupt interface between two stoichiometric slabs in vacuum, at 0 K, with the film strained to the substrate. Indices are on the axes of each space group's standard setting. Each crystal was relaxed beforehand in r²SCAN+rVV10 in VASP. The learned potential PET-MAD ranked its faces and endings, and with D3 chose the arrangement, and but for magnetic metals and some other magnets set the film's thinning and inner displacements and each slab's far face, which DFT holds as they are. r²SCAN+rVV10 in our DFT code (PAW, 480 eV, dipole correction) relaxed up to 6 Å on each side of the interface, and the same atoms of each slab alone, for up to three pairs of endings. The values are those of the pair with the highest work of separation less the cost of its two cuts, which is the potential's less what the bare slabs gain in DFT.", "check_against_measurements": {"summary": "The works were compared with published values for 30 pairs. The 6 pairs of solid elements, whose values rest on estimated surface energies, were 0.27 J/m² off (root mean square), but the 24 of a metal on a carbide, nitride or boride, mostly measured as liquid drops and then raised by 28% (the median by which the solid metals' calculated surface energies exceed their liquids' measured surface tensions), were 1.3 J/m² too high on average, and their differences hardly beat predicting none (1.15 against 1.26 J/m²). The work functions of 41 faces, nearly all of elements, were 0.31 eV off, and 0.11 eV too low on average. Works between other compounds, and the distance, are unchecked. About a fifth of the library was added after this comparison: most of its magnets, ordered alloys and semimetals, every crystal of over 24 atoms, and those with Pr, Nd or a noble gas.", "properties": {"work of separation": {"bar": "missed, with an error in a change of 1.18 J/m², against a bar of 0.45 and 1.44 for predicting no change", "least_change_taken_as_resolved": "1.45 J/m²"}, "contact potential": {"bar": "missed, with an error in a change of 0.41 eV, against a bar of 0.30 and 0.82 for predicting no change", "least_change_taken_as_resolved": "0.45 eV"}}}, "known_limit": "Where our DFT code holds a lanthanide's 4f shell in the core, it uses pslibrary's PAW files with an added f projector. That projector was set by agreement with VASP, so a repeat in VASP isn't wholly independent.", "warnings": ["The 4f electrons of Lu are held in the core, as for a trivalent atom, by pslibrary's PAW files with an added f projector that was set by agreement with VASP.", "Nothing tests how far the two crystals would react in time, or whether this interface could be grown. Other faces, endings or oxygen contents can give very different values."], "substrate": {"formula": "ZrSi2", "space_group": "Cmcm", "lattice_lengths_A": [3.682, 14.811, 3.664], "face": "(010)", "cells_in_the_ending": 1, "outer_planes_before_relaxing": "Si₂, Zr at 2.1 Å, Si at 2.9 Å", "on_the_relaxed_bare_face": "each element's outermost atom lies at a depth of 0.0 Å for Si and 2.2 Å for Zr", "bare_work_function_eV": 5.46}, "film": {"formula": "LuRh2", "space_group": "Fd-3m", "lattice_lengths_A": [7.389, 7.389, 7.389], "face": "(100)", "cells_in_the_ending": 1, "outer_planes_before_relaxing": "Rh₂, Lu at 0.9 Å, Rh₂ at 1.8 Å, Lu at 2.8 Å", "on_the_relaxed_bare_face": "each element's outermost atom lies at a depth of 0.0 Å for Rh and 0.7 Å for Lu", "note": "The lattice lengths are the unstrained crystal's, and the bare levels the strained film's.", "bare_work_function_eV": 4.45}, "fit": "1 cell of LuRh₂(100) on 2 of ZrSi₂(010), with [01-1] along [101], in 27.0 Å² and 45 atoms; the film is strained by −0.3% and −0.8% in the plane and +0.8% along its normal", "values": {"work_of_separation_J_per_m2": 4.82, "shortest_distance_across_A": 2.32, "contact_potential_eV": -1.01}, "standard_errors": {}, "definitions": {"work_of_separation_J_per_m2": "The energy to part the interface into two relaxed slabs, with the film still strained.", "shortest_distance_across_A": "The shortest distance between an atom of the substrate and one of the film.", "contact_potential_eV": "The film's work function less the substrate's, on the bare faces that join."}, "search": ["the learned potential PET-MAD, with D3's dispersion, relaxed 72 placings of 9 pairs of endings, and has a work of separation of 4.93 J/m² for this one", "ZrSi₂ ends, before relaxing and in one cell of its face, in Si₂, Zr at 2.1 Å, Si at 2.9 Å", "LuRh₂ ends, before relaxing and in one cell of its face, in Rh₂, Lu at 0.9 Å, Rh₂ at 1.8 Å, Lu at 2.8 Å"], "other_endings": ["in the same DFT with LuRh₂ ending in Rh, Lu at 0.9 Å, Rh₂ at 1.8 Å, Lu at 2.8 Å (the cut goes through a plane of Rh₂, and leaves it partly filled, with Rh), which ranks 0.46 J/m² behind: contact potential −1.45 eV and work of separation 4.46 J/m², with a bare work function of 4.01 eV for LuRh₂ and Rh–Si nearest across (its joined cell's furthest atom, of Si, moved 1.01 Å)", "in the same DFT with ZrSi₂ ending in Si, Zr at 0.8 Å, Si₂ at 2.9 Å, which ranks 0.47 J/m² behind: contact potential +0.20 eV and work of separation 4.24 J/m², with a bare work function of 4.25 eV for ZrSi₂ and Rh–Si nearest across (its joined cell's furthest atom, of Si, moved 0.82 Å)"], "bonding": "shortest distance across 2.32 Å (Rh–Si, the film's atom first); contacts within 1.17 times their covalent radii and 0.7 Å of both atoms' shortest: Rh–Si 29.7 per nm² at 2.32–2.49 Å, Lu–Si 7.4 per nm² at 2.85 Å", "structure": {"cell_A": [[3.664, 3.682, 0.0], [-3.664, 3.682, 0.0], [0.0, 0.0, 40.32]], "symbols": "Zr Si Si Zr Si Si Zr Si Si Zr Si Si Zr Si Si Zr Si Si Zr Si Si Zr Si Si Lu Rh Rh Lu Rh Rh Lu Rh Rh Lu Rh Rh Lu Rh Rh Lu Rh Rh Lu Rh Rh", "substrate_atoms": 24, "positions_from_the_learned_potential_A": [[-0.92, 3.68, 7.24], [0.91, 1.84, 7.58], [-0.92, 5.52, 9.27], [-2.75, 3.68, 10.18], [0.92, 1.84, 12.29], [-0.92, 3.68, 12.29], [-0.92, 5.52, 14.43], [-2.75, 3.68, 15.22], [2.74, 3.67, 16.75], [0.9, 1.83, 17.48], [0.95, 3.61, 19.57], [-0.99, 5.55, 19.58], [2.74, 3.68, 7.24], [0.91, 5.52, 7.58], [-0.92, 1.84, 9.27], [0.91, 3.68, 10.18], [0.92, 5.52, 12.29], [2.75, 3.68, 12.29], [-0.92, 1.84, 14.43], [0.92, 3.68, 15.22], [-0.91, 3.69, 16.76], [0.94, 5.54, 17.57], [-2.8, 3.83, 19.77], [-0.75, 1.79, 19.78], [-1.85, 2.74, 33.08], [2.68, 3.62, 32.33], [0.95, 1.87, 32.33], [-0.02, 4.58, 31.26], [-0.93, 1.82, 30.53], [-2.78, 3.68, 30.52], [1.82, 2.75, 29.53], [-0.93, 3.66, 28.64], [0.91, 5.51, 28.63], [-0.01, 0.91, 27.7], [-0.93, 5.51, 26.76], [0.9, 3.67, 26.76], [-1.83, 2.75, 25.8], [2.75, 3.69, 24.93], [0.93, 1.84, 24.87], [0.0, 4.61, 23.96], [-0.94, 1.83, 23.07], [-2.76, 3.66, 23.07], [1.86, 2.78, 22.17], [-0.89, 3.72, 21.21], [0.94, 5.54, 21.01]], "relaxed_positions_A": [[-0.92, 3.68, 7.24], [0.91, 1.84, 7.58], [-0.92, 5.52, 9.27], [-2.75, 3.68, 10.18], [0.92, 1.84, 12.29], [-0.92, 3.68, 12.29], [-0.92, 5.52, 14.43], [-2.75, 3.68, 15.22], [2.75, 3.68, 16.78], [0.91, 1.84, 17.49], [0.95, 3.6, 19.63], [-1.0, 5.55, 19.63], [2.74, 3.68, 7.24], [0.91, 5.52, 7.58], [-0.92, 1.84, 9.27], [0.91, 3.68, 10.18], [0.92, 5.52, 12.29], [2.75, 3.68, 12.29], [-0.92, 1.84, 14.43], [0.92, 3.68, 15.22], [-0.91, 3.69, 16.79], [0.93, 5.54, 17.59], [-2.77, 3.86, 19.78], [-0.73, 1.82, 19.79], [-1.88, 2.7, 33.13], [2.65, 3.58, 32.39], [0.92, 1.83, 32.38], [-0.06, 4.55, 31.32], [-0.96, 1.79, 30.59], [-2.81, 3.64, 30.57], [1.78, 2.71, 29.58], [-0.97, 3.63, 28.69], [0.87, 5.47, 28.69], [-0.05, 0.87, 27.75], [-0.96, 5.47, 26.82], [0.87, 3.63, 26.82], [-1.85, 2.74, 25.83], [2.73, 3.66, 25.02], [0.91, 1.83, 24.93], [-0.0, 4.6, 24.0], [-0.96, 1.78, 23.14], [-2.8, 3.64, 23.13], [1.85, 2.77, 22.21], [-0.88, 3.72, 21.32], [0.96, 5.57, 21.0]], "largest_force_eV_per_A": 0.041}, "run_times": ["structure search with the learned potential PET-MAD and D3 (45 atoms): 131 s on 16 vCPUs (AMD EPYC).", "r²SCAN+rVV10 relaxation of a slab in our DFT code, 5 runs (21 to 45 atoms): 87 to 404 s each on 16 vCPUs (Intel Xeon).", "r²SCAN+rVV10 single point of a slab in our DFT code, 5 runs (21 to 45 atoms): 60 to 325 s each on 16 vCPUs (Intel Xeon).", "r²SCAN+rVV10 relaxation of a slab in our DFT code, 2 runs (24 atoms): 44 to 57 s each on 16 vCPUs (AMD EPYC, Intel Xeon).", "r²SCAN+rVV10 single point of a slab in our DFT code, 2 runs (24 atoms): 11 to 23 s each on 16 vCPUs (AMD EPYC, Intel Xeon)."]}